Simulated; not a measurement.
{"formula": "Sc5RhIr4", "space_group": "P4/mmm", "property": "Mössbauer parameters", "of": {"nucleus": "193Ir"}, "method": {"name": "r²SCAN", "program": "dft", "known_error": "These runs use's own PAW data, which differ from the ground state's."}, "notes": ["Spin–orbit coupling is left out, which can move the gradients at and beside Ir. In our tests it moved some heavy elements' by next to nothing, and Bi's in Bi₂Se₃ by over half."], "caution": "Some of these results are doubtful; see the notes after them.", "structure": {"cell": {"a": 3.206, "c": 16.11}, "sites": [["Sc", "1a", 0, 0, 0], ["Sc", "2g", 0, 0, 0.2003], ["Sc", "2g", 0, 0, 0.4006], ["Rh", "1d", 0.5, 0.5, 0.5], ["Ir", "2h", 0.5, 0.5, 0.1003], ["Ir", "2h", 0.5, 0.5, 0.301]], "relaxed_in": "r²SCAN", "starting_structure": "a calculated one from the Alexandria database"}, "values": {"sites": {"Ir1": {"isomer_shift_mm_per_s": 1.1, "quadrupole_splitting_mm_per_s": 0.22, "Vzz_1e21_V_per_m2": 1.41, "asymmetry": 0, "Vzz_axis": "along c"}, "Ir2": {"isomer_shift_mm_per_s": 1.13, "quadrupole_splitting_mm_per_s": 0.05, "Vzz_1e21_V_per_m2": 0.34, "asymmetry": 0, "Vzz_axis": "along c"}}, "mean_isomer_shift_mm_per_s": 1.12}, "ground_state": {"method": "r²SCAN", "program": "dft", "energy_above_hull_meV_per_atom": 5, "magnetic_order": "none"}, "notes_on_the_results": {"notes": ["The parameters are for atoms at rest. Velocities are for the γ ray of 73 keV. The splitting has the sign of eQVzz, for the ground level's tabulated quadrupole moment Q of +751 mb (Stone, IAEA, INDC(NDS)-0833, 2021). A site's number counts its element's sites in the structure's order.", "At Ir2, a coarser mesh of k-points changes the quadrupole splitting by 0.01 mm/s.", "By Löwdin's projections in the DFT code, Ir1's d orbitals hold 8.12 electrons, and dxy + dx²−y² − (dxz + dyz)/2 − dz² is −0.02, with z along the axis of Vzz; Ir2's d orbitals hold 8.12 electrons, and dxy + dx²−y² − (dxz + dyz)/2 − dz² is −0.02, with z along the axis of Vzz. These counts move charge from anions to cations, so they compare only between sites with like neighbours, and to about 0.03 electron. A positive imbalance makes Vzz more positive, but uneven p orbitals, which aren't counted, often outweigh it.", "The isomer shift is against Ir metal, from the density at the nucleus by a straight line that is fitted to the measured shifts of 7 sites. So few sites make the known error itself unsure, and five of them are complex ions, which we calculated in salts of our own choice."]}, "run_times": {"this_property": ["r²SCAN single point with electric field gradients (10 atoms, 2,400 k-points): 65 s on 4 vCPUs (Intel Xeon).", "r²SCAN single point with electric field gradients on a coarser k-mesh as a check (10 atoms, 1,176 k-points): 28 s on 4 vCPUs (Intel Xeon).", "r²SCAN single point (10 atoms, 512 k-points): 30 s on 4 vCPUs (AMD EPYC).", "Together these used 8.2 vCPU-minutes."]}}